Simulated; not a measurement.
{"formula": "YAgMgF6", "space_group": "P4_2nm", "property": "point defect", "of": {"defect": "F vacancy", "site": ["F", "4c", 0.1736, 0.1736, 0.5092]}, "method": {"name": "HSE06 supercell at one k-point, with the atoms held where r²SCAN left them after a search in PBEsol, and corrected for its size", "program": "VASP 6.6.1, with our DFT code for the band gap and the permittivities, and pydefect 0.10.1 for the correction", "known_error": "Seven anion vacancies' levels were 0.5 eV from measured ones on average."}, "notes": ["The study in r²SCAN has these doubts. A charge more negative than −1 would be unusual for this defect, and isn't counted. Its last electrons may be trapped on the host's atoms beside it. Whether a charge more negative than −1 is stable isn't known, since that turns on an energy that this method can't give. The hybrid ran only on its structures, so a level beside a charge of −2 isn't settled here either.", "Only the nearest neighbours are listed, so longer bonds may be left out.", "The remaining notes are on the crystal's structure and ground state.", "r²SCAN puts Cu's and Ag's filled d levels too high, so such a compound's gap is typically 1 to 2 eV too narrow, and can close."], "caution": "Some of these results are doubtful; see the notes after them.", "structure": {"cell": {"a": 5.111, "c": 10.054}, "sites": [["Ag", "2a", 0, 0, 0], ["Y", "2a", 0, 0, 0.3283], ["Mg", "2a", 0, 0, 0.6669], ["F", "4c", 0.1736, 0.1736, 0.5092], ["F", "4c", 0.2011, 0.2011, 0.8031], ["F", "4c", 0.2267, 0.2267, 0.1856]], "relaxed_in": "r²SCAN", "starting_structure": "a calculated one from the Alexandria database"}, "values": {"host_band_gap_eV": 4.93, "stable_charges": [1, -1], "further_charges_may_be_stable": true, "transition_levels": [{"charges": "+1/-1", "above_valence_band_eV": 3.12, "below_conduction_band_eV": 1.81}]}, "ground_state": {"method": "r²SCAN", "program": "our DFT code", "energy_above_hull_meV_per_atom": 92, "magnetic_order": "none"}, "notes_on_the_results": {"notes": ["Charges from +1 to −3 were calculated, in a supercell of 72 atoms whose images lie 10.2 Å apart. There, at one mean-value k-point, away from Γ, VASP relaxed 14 defect structures with PBEsol, and then, with r²SCAN, the best at each charge that the defect held. A relaxation stops, often at its first step in the second functional, once it is predicted to gain under 4 meV more in the first or 8 meV in the second, and that gain is counted. One that runs out of steps may have up to 50 meV left. The size correction (after Kumagai and Oba) uses a static permittivity of 6.0 to 7.1 by axis. Of three sites it is on the one that is lowest at a charge of +1, by 0.22 and 0.24 eV in PBEsol. Its other charges were started only there, and on another site its levels may differ.", "VASP then ran HSE06 on five of the defect's structures and on the perfect cell, with the atoms held. Those are the states that were stable in r²SCAN or might become so, and the hybrid hasn't tested any other charge. The valence-band top is the perfect cell's highest level, moved by r²SCAN's step from its k-point to the true top, and the gap of 4.9 eV is HSE06's by our DFT code.", "As the Fermi level rises through the gap, the defect's charge goes from +1 to −1. (+1/−1) lies 3.12 eV above the valence-band top and 1.81 eV below the conduction-band bottom. It takes more than one electron at once (negative U), and there the charge 0 lies 0.46 eV higher.", "Counting from the valence-band top, the study from r²SCAN's energies, in the same gap, has (+1/−1) at 2.86 eV; (−1/−2) at 4.80 eV; (−2/−3) at 4.83 eV. Not all of that study's levels are settled.", "At a charge of +1, its nearest Mg (at first 2.02 Å away) moves about 0.25 Å outwards, its nearest Y (at first 2.21 Å away) moves about 0.35 Å outwards, and its nearest Ag (at first 2.36 Å away) moves about 0.05 Å inwards. At a charge of −1, one Ag atom nearby moves 2.9 Å towards the site, and then has 4 F at 2.32 to 2.78 Å and 1 Ag at 2.57 Å, while one other Ag atom moves 2.0 Å.", "HSE06 often makes so wide a gap too narrow, by a few tenths of an eV or, in the widest, by over 2 eV, so levels may lie further from one edge or both than is given, and one just inside the true gap may be missed."]}, "run_times": {"this_property": ["Our DFT code, r²SCAN single point (18 atoms, 75 k-points): 9 s on 4 vCPUs (Intel Xeon).", "Our DFT code, HSE06 single point with band energies (18 atoms, 18 k-points, bands at 1 k-point): 32 s on 16 vCPUs (AMD EPYC).", "Our DFT code, r²SCAN single point with band energies (18 atoms, 64 k-points, bands at 4 k-points): 12 s on 4 vCPUs (Intel Xeon).", "Our DFT code, r²SCAN DFPT Γ-point phonons, permittivity and Born charges with their ground state (18 atoms, 75 k-points, further k-points of its own for the field's response): 54 s on 16 vCPUs (AMD EPYC).", "pydefect, finite-size charge corrections, 19 runs: 2 to 4 s each on 4 vCPUs, summing to 54 s.", "Its runs, timed or not, include those on the perfect crystal, and the semilocal search for the defect's structures."]}}